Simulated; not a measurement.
{"material": "Pm-3m ScRh₃(110) on I4/mmm Pt₂Si(112)", "family": "joints between two conductors", "design": {"substrate": "Pt2Si", "film": "ScRh3", "fit": 1}, "method": "One abrupt interface between two stoichiometric slabs in vacuum, at 0 K, with the film strained to the substrate. Indices are on the axes of each space group's standard setting. Each crystal was relaxed beforehand in r²SCAN+rVV10 in VASP. The learned potential PET-MAD ranked its faces and endings, and with D3 chose the arrangement, and but for magnetic metals and some other magnets set the film's thinning and inner displacements and each slab's far face, which DFT holds as they are. r²SCAN+rVV10 in our DFT code (PAW, 480 eV, dipole correction) relaxed up to 6 Å on each side of the interface, and the same atoms of each slab alone, for up to three pairs of endings. The values are those of the pair with the highest work of separation less the cost of its two cuts, which is the potential's less what the bare slabs gain in DFT.", "check_against_measurements": {"summary": "The works were compared with published values for 30 pairs. The 6 pairs of solid elements, whose values rest on estimated surface energies, were 0.27 J/m² off (root mean square), but the 24 of a metal on a carbide, nitride or boride, mostly measured as liquid drops and then raised by 28% (the median by which the solid metals' calculated surface energies exceed their liquids' measured surface tensions), were 1.3 J/m² too high on average, and their differences hardly beat predicting none (1.15 against 1.26 J/m²). The work functions of 41 faces, nearly all of elements, were 0.31 eV off, and 0.11 eV too low on average. Works between other compounds, and the distance, are unchecked. About a fifth of the library was added after this comparison: most of its magnets, ordered alloys and semimetals, every crystal of over 24 atoms, and those with Pr, Nd or a noble gas.", "properties": {"work of separation": {"bar": "missed, with an error in a change of 1.18 J/m², against a bar of 0.45 and 1.44 for predicting no change", "least_change_taken_as_resolved": "1.45 J/m²"}, "contact potential": {"bar": "missed, with an error in a change of 0.41 eV, against a bar of 0.30 and 0.82 for predicting no change", "least_change_taken_as_resolved": "0.45 eV"}}}, "warnings": ["Nothing tests how far the two crystals would react in time, or whether this interface could be grown. Other faces, endings or oxygen contents can give very different values."], "substrate": {"formula": "Pt2Si", "space_group": "I4/mmm", "lattice_lengths_A": [3.938, 3.938, 5.954], "face": "(112)", "cells_in_the_ending": 1, "outer_planes_before_relaxing": "Pt₂Si, Pt₂Si at 2.0 Å", "on_the_relaxed_bare_face": "each element's outermost atom lies at a depth of 0.0 Å for Si and 0.1 Å for Pt", "bare_work_function_eV": 5.3}, "film": {"formula": "ScRh3", "space_group": "Pm-3m", "lattice_lengths_A": [3.891, 3.891, 3.891], "face": "(110)", "cells_in_the_ending": 1, "outer_planes_before_relaxing": "Rh₂, ScRh at 1.4 Å, Rh₂ at 2.8 Å", "on_the_relaxed_bare_face": "each element's outermost atom lies at a depth of 0.0 Å for Rh and 1.2 Å for Sc", "note": "The lattice lengths are the unstrained crystal's, and the bare levels the strained film's.", "bare_work_function_eV": 4.46}, "fit": "1 cell of ScRh₃(110) on 1 of Pt₂Si(112), with [001] along [11-1], in 22.7 Å² and 38 atoms; the film is strained by +4.8% and +1.2% in the plane and −2.0% along its normal", "values": {"work_of_separation_J_per_m2": 4.39, "shortest_distance_across_A": 2.33, "contact_potential_eV": -0.84}, "standard_errors": {}, "definitions": {"work_of_separation_J_per_m2": "The energy to part the interface into two relaxed slabs, with the film still strained.", "shortest_distance_across_A": "The shortest distance between an atom of the substrate and one of the film.", "contact_potential_eV": "The film's work function less the substrate's, on the bare faces that join."}, "search": ["the learned potential PET-MAD, with D3's dispersion, relaxed 32 placings of 2 pairs of endings, and has a work of separation of 4.65 J/m² for this one", "Pt₂Si ends, before relaxing and in one cell of its face, in Pt₂Si, Pt₂Si at 2.0 Å", "ScRh₃ ends, before relaxing and in one cell of its face, in Rh₂, ScRh at 1.4 Å, Rh₂ at 2.8 Å"], "other_endings": ["in the same DFT with ScRh₃ ending in ScRh, Rh₂ at 1.4 Å, ScRh at 2.8 Å, which ranks 0.40 J/m² behind: contact potential −1.48 eV and work of separation 3.99 J/m², with a bare work function of 3.81 eV for ScRh₃ and Rh–Si nearest across (its joined cell's furthest atom, of Si, moved 0.33 Å)"], "bonding": "shortest distance across 2.33 Å (Rh–Si, the film's atom first); contacts within 1.17 times their covalent radii and 0.7 Å of both atoms' shortest: Rh–Si 8.8 per nm² at 2.33 Å, Rh–Pt 17.6 per nm² at 2.72 Å, Sc–Pt 8.8 per nm² at 3.23 Å", "structure": {"cell_A": [[4.076, 0.0, 0.0], [0.0, 5.569, 0.0], [0.0, 0.0, 38.4]], "symbols": "Pt Pt Si Pt Pt Si Pt Pt Si Pt Pt Si Pt Pt Si Pt Pt Si Sc Rh Rh Rh Sc Rh Rh Rh Sc Rh Rh Rh Sc Rh Rh Rh Sc Rh Rh Rh", "substrate_atoms": 18, "positions_from_the_learned_potential_A": [[0.38, 1.43, 7.47], [0.38, 4.14, 7.48], [2.41, 2.79, 7.36], [2.4, 4.19, 9.43], [2.4, 1.39, 9.43], [0.36, 0.0, 9.36], [0.33, 1.39, 11.43], [0.33, 4.18, 11.42], [2.37, 2.79, 11.42], [2.36, 4.18, 13.43], [2.36, 1.39, 13.43], [0.33, 5.57, 13.43], [0.32, 1.39, 15.42], [0.32, 4.17, 15.42], [2.36, 2.78, 15.47], [2.36, 4.17, 17.42], [2.36, 1.4, 17.42], [0.32, 5.57, 17.43], [2.36, 5.56, 31.04], [2.36, 2.77, 30.99], [0.32, 4.15, 29.84], [0.32, 1.39, 29.84], [2.36, 2.77, 28.43], [2.36, 5.56, 28.5], [0.32, 1.38, 27.15], [0.32, 4.16, 27.15], [2.36, 5.56, 25.79], [2.36, 2.77, 25.79], [0.32, 4.17, 24.45], [0.32, 1.38, 24.45], [2.36, 2.78, 23.08], [2.36, 5.56, 23.1], [0.32, 1.34, 21.79], [0.32, 4.2, 21.78], [2.36, 5.56, 20.36], [2.36, 2.78, 20.35], [0.32, 4.05, 19.2], [0.32, 1.5, 19.2]], "relaxed_positions_A": [[0.38, 1.43, 7.47], [0.38, 4.14, 7.48], [2.41, 2.79, 7.36], [2.4, 4.19, 9.43], [2.4, 1.39, 9.43], [0.36, 0.0, 9.36], [0.33, 1.39, 11.43], [0.33, 4.18, 11.42], [2.37, 2.79, 11.42], [2.37, 4.18, 13.42], [2.37, 1.39, 13.42], [0.33, 5.57, 13.44], [0.33, 1.39, 15.42], [0.33, 4.17, 15.42], [2.36, 2.78, 15.45], [2.36, 4.17, 17.41], [2.36, 1.39, 17.41], [0.32, 5.57, 17.44], [2.37, 5.56, 31.04], [2.37, 2.77, 30.99], [0.33, 4.15, 29.84], [0.33, 1.4, 29.84], [2.36, 2.78, 28.44], [2.36, 5.56, 28.5], [0.32, 1.38, 27.15], [0.32, 4.17, 27.15], [2.36, 5.56, 25.8], [2.36, 2.78, 25.8], [0.32, 4.17, 24.45], [0.32, 1.39, 24.45], [2.36, 2.78, 23.07], [2.36, 5.56, 23.1], [0.32, 1.34, 21.79], [0.32, 4.22, 21.79], [2.36, 5.56, 20.33], [2.36, 2.78, 20.41], [0.32, 4.04, 19.2], [0.32, 1.52, 19.2]], "largest_force_eV_per_A": 0.021}, "run_times": ["structure search with the learned potential PET-MAD and D3 (38 atoms): 94 s on 16 vCPUs (AMD EPYC).", "r²SCAN+rVV10 relaxation of a slab in our DFT code, 5 runs (18 to 38 atoms): 43 to 118 s each on 16 vCPUs (Intel Xeon).", "r²SCAN+rVV10 single point of a slab in our DFT code, 5 runs (18 to 38 atoms): 17 to 143 s each on 16 vCPUs (AMD EPYC, Intel Xeon)."]}